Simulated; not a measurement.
{"material": "NbGa₃ on β-Ga₂O₃(001)", "family": "contacts to zinc oxide and gallium oxide", "design": {"semiconductor": "beta-Ga2O3", "face": "(001)", "contact": "NbGa3"}, "name": "NbGa₃ on β-Ga₂O₃(001)", "semiconductor": "beta-Ga2O3", "semiconductor_face": "(001)", "contact": "NbGa3", "contact_structure": "relaxed from COD 8107412", "contact_space_group": "I4/mmm", "spin": "none, so any magnetic order is left out", "terminating_element": null, "segregated_element": null, "method": "Periodic cells of alternating semiconductor and contact, each with two interfaces and its own orientation of the contact, which takes the strain. The learned potential PET-MAD chose each cell's endings and arrangement. The DFT code then relaxed all but the semiconductor's middle in r²SCAN (PAW, 480 eV). A barrier joins r²SCAN's Fermi level to the bulk's HSE06 band edges through the electrostatic potential in that middle. It and the interface energy are means of the cell's two interfaces. The interface energy is against the bulk semiconductor and the strained contact, whose strain energy is the learned potential's, at the chemical potentials given, and against the pure element for any added atoms. A relaxation has settled once its forces are under 0.12 eV/Å and the next step promises under 0.03 eV, or once they are under 0.35 eV/Å and two steps have gained under 0.03 eV.", "check_against_measurements": {"summary": "This method failed its comparison with measurements on such contacts. Against published electron barriers of 28 contacts on ZnO and β-Ga₂O₃, it was 0.57 eV off (root mean square), and 0.28 eV too low on average. The difference between two contacts was 0.75 eV off, which is worse than the 0.25 eV of predicting none, as it makes barriers vary with the metal far more than measured ones do. Compounds and interface energies are unchecked. That comparison came before the search was made to favour stoichiometric faces, and a rerun of most of its cases was still worse than predicting none. The calculated gaps of ZnO and β-Ga₂O₃ are only 2.50 and 4.19 eV, against a measured 3.35 (as quoted in Allen's thesis, University of Canterbury, 2008) and 4.88 (as quoted by Mock et al., Physical Review B 96, 245205, 2017), so hole barriers are probably too low. So these values are this method's, and aren't known to be a real contact's.", "properties": {}}, "notes": ["every interface is clean and at 0 K; the search lets the outer 3 to 4 Å of each crystal mix, which for a reactive metal can take up most or all of the contact, as that may be only 11 Å thick", "the search is short and can miss the lowest arrangement, and the barriers have no image lowering or band bending", "the k-mesh is shifted to leave out the zone's centre, so states at a band's very edge aren't sampled; a negative barrier means that the Fermi level lies in the band, and its size is rough"], "caution": "Some of these results are doubtful; see the notes after them.", "electron_barrier_eV": 0.68, "hole_barrier_eV": 3.51, "hse06_band_gap_eV": 4.19, "interface_energy_J_per_m2": 1.5, "values_are": "means over the cells", "cells_without_a_result": 0, "barrier_standard_error_eV": 0.15, "barrier_standard_error_is": "from these cells' scatter", "chemical_potentials_against_the_elements_eV": {"Ga": -0.23, "O": -3.32, "Nb": -0.69}, "cells": [{"contact_face": "(103)", "contact_strains_percent": [3.5, -0.7], "area_angstrom2": 55.9, "formula": "Ga78Nb12O72", "electron_barrier_eV": 0.82, "hole_barrier_eV": 3.37, "interface_energy_J_per_m2": 1.47, "k_mesh": [4, 4, 1], "largest_force_eV_per_angstrom": 0.083, "relaxation_settled": true, "thickest_mixed_layer_angstrom": 0.0, "contact_atoms": 42, "contact_atoms_over_3.6_angstrom_from_the_semiconductors": 28, "structure_from_the_learned_potential": {"lattice_angstrom": [[4.557, 6.128, 0.0], [-4.557, 6.128, 0.0], [2.618, 0.392, 35.584]], "species": ["Ga", "Ga", "Nb", "Nb", "Ga", "Ga", "Ga", "Ga", "Ga", "Ga", "Nb", "Nb", "O", "O", "O", "Ga", "Ga", "Ga", "O", "O", "O", "Ga", "Ga", "Ga", "O", "O", "O", "O", "O", "O", "Ga", "Ga", "Ga", "O", "O", "O", "Ga", "Ga", "Ga", "O", "O", "O", "O", "O", "O", "Ga", "Ga", "Ga", "O", "O", "O", "Ga", "Ga", "Ga", "O", "O", "O", "O", "O", "O", "Ga", "Ga", "Ga", "O", "O", "O", "Ga", "Ga", "Ga", "O", "O", "O", "O", "O", "O", "Ga", "Ga", "Ga", "O", "O", "O", "Ga", "Ga", "Ga", "O", "O", "O", "O", "O", "O", "Ga", "Ga", "Ga", "O", "O", "O", "Ga", "Ga", "Ga", "O", "O", "O", "O", "O", "O", "Ga", "Ga", "Ga", "O", "O", "O", "Ga", "Ga", "Ga", "O", "O", "O", "O", "O", "O", "Ga", "Ga", "Ga", "O", "O", "O", "Ga", "Ga", "Ga", "O", "O", "O", "Nb", "Nb", "Ga", "Ga", "Ga", "Ga", "Ga", "Ga", "Nb", "Nb", "Ga", "Ga", "Ga", "Ga", "Ga", "Ga", "Nb", "Nb", "Ga", "Ga", "Ga", "Ga", "Ga", "Ga", "Nb", "Nb", "Ga", "Ga", "Ga", "Ga"], "cartesian_positions_angstrom": [[-2.713, 4.615, -14.97], [-0.377, 1.555, -14.905], [-0.344, 8.927, -14.38], [1.924, 5.879, -14.354], [-2.516, 7.142, -13.826], [-0.508, 4.09, -13.671], [1.911, 8.321, -12.972], [1.749, 3.394, -12.735], [-0.186, 6.468, -12.604], [3.591, 4.917, -12.337], [-2.919, 4.949, -12.221], [-0.116, 1.304, -12.111], [-3.168, 6.384, -10.761], [-0.048, 6.241, -10.728], [3.173, 6.32, -10.702], [-1.657, 3.507, -10.314], [0.053, 9.557, -10.265], [1.564, 3.387, -10.249], [-0.074, 2.39, -10.127], [-1.471, 8.507, -9.879], [1.503, 8.44, -9.829], [1.519, 6.572, -9.573], [-1.485, 6.636, -9.477], [-0.03, 0.437, -9.312], [1.529, 4.698, -8.914], [-1.542, 4.728, -8.825], [0.012, 10.802, -8.781], [-3.039, 6.792, -8.134], [0.006, 6.733, -8.118], [3.026, 6.736, -8.084], [-0.015, 4.85, -7.443], [-3.032, 4.821, -7.41], [3.045, 4.822, -7.404], [-0.007, 2.922, -7.218], [-1.513, 9.054, -7.117], [1.518, 9.059, -7.091], [0.005, 8.063, -6.801], [3.035, 8.089, -6.788], [-3.043, 8.106, -6.784], [-1.52, 5.208, -6.269], [0.008, 11.353, -6.263], [1.51, 5.166, -6.29], [3.043, 7.607, -5.034], [-0.0, 7.597, -5.035], [-3.044, 7.615, -5.036], [-1.519, 4.751, -4.484], [0.0, 10.878, -4.484], [1.519, 4.751, -4.484], [-1.519, 9.885, -4.196], [0.0, 3.757, -4.196], [1.519, 9.885, -4.196], [-1.519, 7.976, -3.866], [0.0, 1.848, -3.866], [1.519, 7.976, -3.866], [-1.519, 6.085, -3.178], [0.0, 12.213, -3.178], [1.519, 6.085, -3.178], [3.038, 8.141, -2.462], [0.0, 8.141, -2.462], [-3.038, 8.141, -2.462], [3.038, 6.251, -1.775], [0.0, 6.251, -1.775], [-3.038, 6.251, -1.775], [3.038, 4.341, -1.445], [0.0, 4.341, -1.445], [-3.038, 4.341, -1.445], [-1.519, 3.348, -1.156], [0.0, 9.476, -1.156], [1.519, 3.348, -1.156], [-1.519, 6.604, -0.616], [0.0, 0.476, -0.616], [1.519, 6.604, -0.616], [-1.519, 2.88, 0.616], [0.0, 9.008, 0.616], [1.519, 2.88, 0.616], [-1.519, 6.136, 1.156], [0.0, 0.008, 1.156], [1.519, 6.136, 1.156], [3.038, 5.143, 1.445], [0.0, 5.143, 1.445], [-3.038, 5.143, 1.445], [-1.519, 9.361, 1.775], [0.0, 3.233, 1.775], [1.519, 9.361, 1.775], [-1.519, 7.471, 2.462], [0.0, 1.343, 2.462], [1.519, 7.471, 2.462], [-1.519, 3.399, 3.178], [0.0, 9.527, 3.178], [1.519, 3.399, 3.178], [3.038, 7.636, 3.866], [0.0, 7.636, 3.866], [-3.038, 7.636, 3.866], [3.038, 5.727, 4.196], [0.0, 5.727, 4.196], [-3.038, 5.727, 4.196], [-1.519, 4.734, 4.484], [0.0, 10.861, 4.484], [1.519, 4.734, 4.484], [-1.524, 8.006, 5.034], [0.006, 1.869, 5.037], [1.519, 8.015, 5.035], [-1.518, 4.276, 6.269], [0.009, 10.448, 6.29], [1.51, 4.26, 6.262], [0.005, 1.377, 6.784], [-1.515, 7.524, 6.788], [1.514, 7.549, 6.802], [0.001, 6.552, 7.088], [3.032, 6.558, 7.117], [-3.03, 6.562, 7.216], [3.029, 4.662, 7.404], [-0.007, 4.662, 7.409], [-3.023, 4.634, 7.443], [-1.507, 8.877, 8.084], [1.513, 8.879, 8.117], [0.0, 2.69, 8.134], [1.505, 4.81, 8.781], [-1.496, 4.754, 8.824], [-0.011, 10.915, 8.916], [1.549, 2.92, 9.313], [-1.555, 2.846, 9.475], [0.0, 9.041, 9.574], [0.021, 7.174, 9.825], [2.989, 7.103, 9.882], [-2.96, 7.093, 10.124], [-0.041, 12.229, 10.246], [1.466, 6.053, 10.27], [-1.374, 5.978, 10.306], [-1.653, 9.296, 10.703], [1.568, 9.372, 10.727], [0.134, 3.095, 10.762], [-2.915, 8.174, 12.114], [-0.109, 4.538, 12.214], [2.497, 4.56, 12.333], [1.711, 9.162, 12.601], [4.331, 6.09, 12.734], [-0.37, 7.299, 12.971], [-2.52, 5.41, 13.665], [-0.512, 2.344, 13.822], [-0.396, 9.732, 14.358], [1.876, 6.681, 14.383], [-2.653, 7.93, 14.903], [-0.316, 4.866, 14.959], [1.943, 9.167, 15.524], [4.262, 6.101, 15.459], [-0.299, 7.341, 16.031], [2.002, 4.266, 16.024], [-0.272, 2.433, 16.677], [-2.544, 5.517, 16.663], [2.027, 6.751, 17.202], [-0.256, 9.827, 17.212], [-0.204, 4.938, 17.788], [-2.484, 8.004, 17.791], [2.116, 9.251, 18.38], [4.401, 6.172, 18.37], [2.132, 4.36, 18.924], [-0.141, 7.441, 18.907], [-0.113, 2.533, 19.549], [-2.416, 5.607, 19.558], [2.209, 6.84, 20.053], [-0.113, 9.902, 20.124]]}, "structure_relaxed_in_r2scan": {"lattice_angstrom": [[4.557, 6.128, 0.0], [-4.557, 6.128, 0.0], [2.683, 0.282, 35.555]], "species": ["Ga", "Ga", "Nb", "Nb", "Ga", "Ga", "Ga", "Ga", "Ga", "Ga", "Nb", "Nb", "O", "O", "O", "Ga", "Ga", "Ga", "O", "O", "O", "Ga", "Ga", "Ga", "O", "O", "O", "O", "O", "O", "Ga", "Ga", "Ga", "O", "O", "O", "Ga", "Ga", "Ga", "O", "O", "O", "O", "O", "O", "Ga", "Ga", "Ga", "O", "O", "O", "Ga", "Ga", "Ga", "O", "O", "O", "O", "O", "O", "Ga", "Ga", "Ga", "O", "O", "O", "Ga", "Ga", "Ga", "O", "O", "O", "O", "O", "O", "Ga", "Ga", "Ga", "O", "O", "O", "Ga", "Ga", "Ga", "O", "O", "O", "O", "O", "O", "Ga", "Ga", "Ga", "O", "O", "O", "Ga", "Ga", "Ga", "O", "O", "O", "O", "O", "O", "Ga", "Ga", "Ga", "O", "O", "O", "Ga", "Ga", "Ga", "O", "O", "O", "O", "O", "O", "Ga", "Ga", "Ga", "O", "O", "O", "Ga", "Ga", "Ga", "O", "O", "O", "Nb", "Nb", "Ga", "Ga", "Ga", "Ga", "Ga", "Ga", "Nb", "Nb", "Ga", "Ga", "Ga", "Ga", "Ga", "Ga", "Nb", "Nb", "Ga", "Ga", "Ga", "Ga", "Ga", "Ga", "Nb", "Nb", "Ga", "Ga", "Ga", "Ga"], "cartesian_positions_angstrom": [[-2.809, 4.666, -14.925], [-0.436, 1.585, -14.866], [-0.43, 8.969, -14.349], [1.825, 5.922, -14.376], [-2.581, 7.193, -13.681], [-0.55, 4.081, -13.687], [1.808, 8.301, -12.94], [1.707, 3.526, -12.693], [-0.172, 6.47, -12.59], [3.629, 5.068, -12.486], [-2.892, 4.84, -12.193], [-0.192, 1.448, -12.075], [-3.245, 6.374, -10.831], [-0.048, 6.262, -10.726], [3.163, 6.323, -10.705], [-1.668, 3.484, -10.254], [0.11, 9.547, -10.294], [1.575, 3.394, -10.254], [-0.062, 2.373, -10.07], [-1.452, 8.514, -9.898], [1.514, 8.417, -9.711], [1.537, 6.561, -9.576], [-1.468, 6.655, -9.466], [-0.019, 0.413, -9.343], [1.532, 4.698, -8.89], [-1.533, 4.739, -8.796], [0.021, 10.795, -8.771], [-3.028, 6.801, -8.148], [0.004, 6.734, -8.097], [3.051, 6.726, -8.069], [-0.011, 4.861, -7.438], [-3.027, 4.831, -7.411], [3.055, 4.83, -7.414], [-0.004, 2.934, -7.178], [-1.508, 9.062, -7.099], [1.528, 9.075, -7.034], [0.014, 8.074, -6.805], [3.04, 8.083, -6.793], [-3.037, 8.109, -6.795], [-1.518, 5.219, -6.253], [0.015, 11.354, -6.251], [1.518, 5.166, -6.278], [3.045, 7.618, -5.022], [0.0, 7.614, -5.025], [-3.042, 7.633, -5.032], [-1.519, 4.751, -4.484], [0.0, 10.878, -4.484], [1.519, 4.751, -4.484], [-1.519, 9.885, -4.196], [0.0, 3.757, -4.196], [1.519, 9.885, -4.196], [-1.519, 7.976, -3.866], [0.0, 1.848, -3.866], [1.519, 7.976, -3.866], [-1.519, 6.085, -3.178], [0.0, 12.213, -3.178], [1.519, 6.085, -3.178], [3.038, 8.141, -2.462], [0.0, 8.141, -2.462], [-3.038, 8.141, -2.462], [3.038, 6.251, -1.775], [0.0, 6.251, -1.775], [-3.038, 6.251, -1.775], [3.038, 4.341, -1.445], [0.0, 4.341, -1.445], [-3.038, 4.341, -1.445], [-1.519, 3.348, -1.156], [0.0, 9.476, -1.156], [1.519, 3.348, -1.156], [-1.519, 6.604, -0.616], [0.0, 0.476, -0.616], [1.519, 6.604, -0.616], [-1.519, 2.88, 0.616], [0.0, 9.008, 0.616], [1.519, 2.88, 0.616], [-1.519, 6.136, 1.156], [0.0, 0.008, 1.156], [1.519, 6.136, 1.156], [3.038, 5.143, 1.445], [0.0, 5.143, 1.445], [-3.038, 5.143, 1.445], [-1.519, 9.361, 1.775], [0.0, 3.233, 1.775], [1.519, 9.361, 1.775], [-1.519, 7.471, 2.462], [0.0, 1.343, 2.462], [1.519, 7.471, 2.462], [-1.519, 3.399, 3.178], [0.0, 9.527, 3.178], [1.519, 3.399, 3.178], [3.038, 7.636, 3.866], [0.0, 7.636, 3.866], [-3.038, 7.636, 3.866], [3.038, 5.727, 4.196], [0.0, 5.727, 4.196], [-3.038, 5.727, 4.196], [-1.519, 4.734, 4.484], [0.0, 10.861, 4.484], [1.519, 4.734, 4.484], [-1.526, 7.996, 5.022], [0.004, 1.853, 5.032], [1.519, 8.0, 5.025], [-1.521, 4.268, 6.254], [0.001, 10.448, 6.279], [1.503, 4.26, 6.251], [-0.002, 1.38, 6.796], [-1.522, 7.534, 6.793], [1.504, 7.544, 6.806], [-0.01, 6.542, 7.035], [3.026, 6.554, 7.099], [-3.036, 6.555, 7.18], [3.02, 4.659, 7.414], [-0.013, 4.658, 7.412], [-3.029, 4.628, 7.439], [-1.534, 8.891, 8.069], [1.513, 8.884, 8.099], [-0.013, 2.689, 8.148], [1.496, 4.823, 8.77], [-1.508, 4.752, 8.797], [-0.016, 10.921, 8.892], [1.535, 2.95, 9.343], [-1.572, 2.838, 9.47], [-0.022, 9.058, 9.577], [0.001, 7.201, 9.712], [2.966, 7.106, 9.897], [-2.983, 7.12, 10.074], [-0.061, 12.226, 10.255], [1.406, 6.072, 10.294], [-1.376, 6.009, 10.255], [-1.649, 9.296, 10.704], [1.562, 9.358, 10.728], [0.199, 3.123, 10.83], [-2.855, 8.057, 12.077], [-0.154, 4.658, 12.196], [2.437, 4.439, 12.49], [1.681, 9.155, 12.593], [4.36, 5.98, 12.695], [-0.299, 7.328, 12.942], [-2.499, 5.422, 13.687], [-0.467, 2.314, 13.685], [-0.318, 9.714, 14.378], [1.938, 6.67, 14.355], [-2.615, 7.924, 14.869], [-0.241, 4.845, 14.928], [2.018, 9.154, 15.484], [4.314, 6.097, 15.442], [-0.272, 7.313, 15.996], [2.055, 4.253, 15.988], [-0.23, 2.419, 16.63], [-2.509, 5.476, 16.644], [2.051, 6.726, 17.175], [-0.226, 9.779, 17.215], [-0.184, 4.898, 17.779], [-2.463, 7.962, 17.779], [2.137, 9.198, 18.383], [4.413, 6.145, 18.344], [2.14, 4.319, 18.914], [-0.139, 7.375, 18.929], [-0.098, 2.48, 19.561], [-2.424, 5.54, 19.57], [2.171, 6.769, 20.074], [-0.125, 9.824, 20.116]]}}, {"contact_face": "(103)", "contact_strains_percent": [3.5, -0.7], "area_angstrom2": 55.9, "formula": "Ga80Nb12O72", "electron_barrier_eV": 0.45, "hole_barrier_eV": 3.73, "interface_energy_J_per_m2": 1.53, "rough_electron_barriers_at_the_semiconductors_upper_and_lower_faces_from_the_field_in_its_middle_eV": [0.18, 0.72], "k_mesh": [4, 4, 1], "largest_force_eV_per_angstrom": 0.106, "relaxation_settled": true, "thickest_mixed_layer_angstrom": 0.0, "contact_atoms": 44, "contact_atoms_over_3.6_angstrom_from_the_semiconductors": 28, "structure_from_the_learned_potential": {"lattice_angstrom": [[4.557, 6.128, 0.0], [-4.557, 6.128, 0.0], [2.588, -1.834, 35.919]], "species": ["Ga", "Ga", "Nb", "Nb", "Ga", "Ga", "Ga", "Ga", "Ga", "Ga", "Nb", "Nb", "O", "O", "O", "Ga", "Ga", "Ga", "O", "O", "O", "Ga", "Ga", "Ga", "O", "O", "O", "O", "O", "O", "Ga", "Ga", "Ga", "O", "O", "O", "Ga", "Ga", "Ga", "O", "O", "O", "O", "O", "O", "Ga", "Ga", "Ga", "O", "O", "O", "Ga", "Ga", "Ga", "O", "O", "O", "O", "O", "O", "Ga", "Ga", "Ga", "O", "O", "O", "Ga", "Ga", "Ga", "O", "O", "O", "O", "O", "O", "Ga", "Ga", "Ga", "O", "O", "O", "Ga", "Ga", "Ga", "O", "O", "O", "O", "O", "O", "Ga", "Ga", "Ga", "O", "O", "O", "Ga", "Ga", "Ga", "O", "O", "O", "O", "O", "O", "Ga", "Ga", "Ga", "O", "O", "O", "Ga", "Ga", "Ga", "O", "O", "O", "O", "O", "O", "Ga", "Ga", "Ga", "O", "O", "Ga", "O", "Ga", "Ga", "O", "O", "O", "Ga", "Ga", "Nb", "Nb", "Ga", "Ga", "Ga", "Ga", "Ga", "Ga", "Nb", "Nb", "Ga", "Ga", "Ga", "Ga", "Ga", "Ga", "Nb", "Nb", "Ga", "Ga", "Ga", "Ga", "Ga", "Ga", "Nb", "Nb", "Ga", "Ga", "Ga", "Ga"], "cartesian_positions_angstrom": [[1.91, 5.196, -14.938], [-0.466, 8.406, -14.905], [-2.736, 4.053, -14.504], [-0.404, 0.839, -14.398], [-0.492, 5.865, -13.94], [1.796, 2.806, -13.424], [2.178, 8.002, -13.017], [-0.337, 10.656, -12.844], [-2.839, 6.426, -12.61], [-0.654, 3.714, -12.581], [1.669, 5.516, -12.149], [-0.283, 7.864, -12.12], [0.119, 6.33, -10.778], [-3.034, 6.119, -10.719], [2.892, 6.212, -10.646], [1.552, 3.463, -10.322], [0.081, 9.724, -10.275], [-1.42, 3.34, -10.232], [-1.427, 8.404, -10.168], [1.524, 8.552, -9.937], [0.108, 2.315, -9.858], [-0.007, 0.456, -9.56], [-1.555, 6.535, -9.486], [1.528, 6.666, -9.34], [-1.466, 4.667, -8.873], [-0.02, 10.852, -8.842], [1.512, 4.681, -8.777], [-0.022, 6.77, -8.135], [-3.012, 6.722, -8.131], [3.051, 6.774, -8.093], [0.018, 4.809, -7.431], [3.012, 4.841, -7.416], [-3.032, 4.843, -7.409], [-1.527, 9.046, -7.195], [1.518, 9.059, -7.153], [0.007, 2.921, -7.096], [-3.035, 8.061, -6.811], [-0.01, 8.096, -6.795], [3.041, 8.095, -6.77], [-1.508, 5.189, -6.283], [-0.007, 11.314, -6.281], [1.514, 5.231, -6.258], [3.035, 7.602, -5.024], [-0.003, 7.618, -5.042], [-3.033, 7.6, -5.044], [-1.519, 4.751, -4.484], [0.0, 10.878, -4.484], [1.519, 4.751, -4.484], [-1.519, 9.885, -4.196], [0.0, 3.757, -4.196], [1.519, 9.885, -4.196], [-1.519, 7.976, -3.866], [0.0, 1.848, -3.866], [1.519, 7.976, -3.866], [-1.519, 6.085, -3.178], [0.0, 12.213, -3.178], [1.519, 6.085, -3.178], [3.038, 8.141, -2.462], [0.0, 8.141, -2.462], [-3.038, 8.141, -2.462], [3.038, 6.251, -1.775], [0.0, 6.251, -1.775], [-3.038, 6.251, -1.775], [3.038, 4.341, -1.445], [0.0, 4.341, -1.445], [-3.038, 4.341, -1.445], [-1.519, 3.348, -1.156], [0.0, 9.476, -1.156], [1.519, 3.348, -1.156], [-1.519, 6.604, -0.616], [0.0, 0.476, -0.616], [1.519, 6.604, -0.616], [-1.519, 2.88, 0.616], [0.0, 9.008, 0.616], [1.519, 2.88, 0.616], [-1.519, 6.136, 1.156], [0.0, 0.008, 1.156], [1.519, 6.136, 1.156], [3.038, 5.143, 1.445], [0.0, 5.143, 1.445], [-3.038, 5.143, 1.445], [-1.519, 9.361, 1.775], [0.0, 3.233, 1.775], [1.519, 9.361, 1.775], [-1.519, 7.471, 2.462], [0.0, 1.343, 2.462], [1.519, 7.471, 2.462], [-1.519, 3.399, 3.178], [0.0, 9.527, 3.178], [1.519, 3.399, 3.178], [3.038, 7.636, 3.866], [0.0, 7.636, 3.866], [-3.038, 7.636, 3.866], [3.038, 5.727, 4.196], [0.0, 5.727, 4.196], [-3.038, 5.727, 4.196], [-1.519, 4.734, 4.484], [0.0, 10.861, 4.484], [1.519, 4.734, 4.484], [-1.522, 8.011, 5.031], [-0.001, 1.862, 5.062], [1.524, 8.022, 5.029], [-1.525, 4.287, 6.286], [0.005, 10.422, 6.278], [1.522, 4.263, 6.264], [-1.518, 7.515, 6.776], [1.522, 7.549, 6.781], [-0.001, 1.399, 6.827], [0.01, 6.535, 7.055], [-3.032, 6.564, 7.196], [3.026, 6.578, 7.202], [0.005, 4.635, 7.394], [3.042, 4.66, 7.404], [-3.041, 4.655, 7.44], [-1.548, 8.863, 8.086], [1.552, 8.871, 8.115], [-0.01, 2.722, 8.181], [1.549, 4.787, 8.793], [-0.026, 10.948, 8.837], [-1.515, 4.775, 8.88], [0.004, 9.003, 9.347], [1.515, 2.879, 9.454], [-1.499, 2.95, 9.61], [-0.013, 7.124, 9.658], [-3.033, 7.119, 10.081], [1.486, 6.132, 10.063], [3.046, 7.208, 10.192], [-1.455, 6.066, 10.228], [0.034, 12.046, 10.427], [-1.428, 9.248, 10.705], [1.409, 9.404, 10.7], [0.118, 3.302, 10.806], [0.46, 4.907, 11.977], [-1.869, 8.048, 12.057], [0.353, 9.967, 12.318], [2.718, 6.578, 12.462], [-1.95, 5.402, 12.844], [0.151, 2.329, 12.927], [0.375, 7.365, 13.431], [2.577, 4.262, 13.644], [-2.069, 3.0, 13.996], [-4.266, 6.037, 14.113], [-2.03, 7.892, 14.615], [0.189, 4.815, 14.653], [0.24, 9.724, 15.227], [2.509, 6.667, 15.254], [-2.105, 5.415, 15.821], [0.187, 2.326, 15.818], [0.152, 7.222, 16.351], [2.404, 4.17, 16.386], [0.107, 12.086, 16.973], [2.392, 9.03, 16.924], [-2.182, 7.798, 17.517], [0.076, 4.731, 17.518], [0.098, 9.629, 18.135], [2.367, 6.576, 18.159], [-2.28, 5.34, 18.695], [0.028, 2.231, 18.663], [2.279, 4.033, 19.18], [-0.014, 7.132, 19.204], [-0.047, 12.012, 19.886], [2.251, 8.97, 19.811], [-2.256, 7.724, 20.52], [-0.012, 4.712, 20.388]]}, "structure_relaxed_in_r2scan": {"lattice_angstrom": [[4.557, 6.128, 0.0], [-4.557, 6.128, 0.0], [2.719, -1.78, 35.908]], "species": ["Ga", "Ga", "Nb", "Nb", "Ga", "Ga", "Ga", "Ga", "Ga", "Ga", "Nb", "Nb", "O", "O", "O", "Ga", "Ga", "Ga", "O", "O", "O", "Ga", "Ga", "Ga", "O", "O", "O", "O", "O", "O", "Ga", "Ga", "Ga", "O", "O", "O", "Ga", "Ga", "Ga", "O", "O", "O", "O", "O", "O", "Ga", "Ga", "Ga", "O", "O", "O", "Ga", "Ga", "Ga", "O", "O", "O", "O", "O", "O", "Ga", "Ga", "Ga", "O", "O", "O", "Ga", "Ga", "Ga", "O", "O", "O", "O", "O", "O", "Ga", "Ga", "Ga", "O", "O", "O", "Ga", "Ga", "Ga", "O", "O", "O", "O", "O", "O", "Ga", "Ga", "Ga", "O", "O", "O", "Ga", "Ga", "Ga", "O", "O", "O", "O", "O", "O", "Ga", "Ga", "Ga", "O", "O", "O", "Ga", "Ga", "Ga", "O", "O", "O", "O", "O", "O", "Ga", "Ga", "Ga", "O", "O", "Ga", "O", "Ga", "Ga", "O", "O", "O", "Ga", "Ga", "Nb", "Nb", "Ga", "Ga", "Ga", "Ga", "Ga", "Ga", "Nb", "Nb", "Ga", "Ga", "Ga", "Ga", "Ga", "Ga", "Nb", "Nb", "Ga", "Ga", "Ga", "Ga", "Ga", "Ga", "Nb", "Nb", "Ga", "Ga", "Ga", "Ga"], "cartesian_positions_angstrom": [[1.858, 5.223, -14.898], [-0.487, 8.371, -14.876], [-2.767, 4.021, -14.462], [-0.442, 0.848, -14.38], [-0.493, 5.862, -13.861], [1.713, 2.782, -13.45], [2.086, 7.921, -13.005], [-0.34, 10.707, -12.862], [-2.837, 6.428, -12.583], [-0.673, 3.705, -12.546], [1.693, 5.38, -12.178], [-0.365, 7.897, -12.058], [0.104, 6.353, -10.799], [-3.046, 6.117, -10.695], [2.901, 6.244, -10.626], [1.552, 3.447, -10.287], [0.064, 9.73, -10.241], [-1.407, 3.341, -10.251], [-1.425, 8.381, -10.11], [1.519, 8.574, -9.925], [0.108, 2.322, -9.773], [-0.035, 0.464, -9.596], [-1.556, 6.52, -9.478], [1.531, 6.666, -9.37], [-1.466, 4.663, -8.848], [-0.025, 10.872, -8.813], [1.518, 4.683, -8.748], [-0.007, 6.77, -8.125], [-2.996, 6.727, -8.104], [3.032, 6.786, -8.07], [0.021, 4.824, -7.431], [3.012, 4.871, -7.411], [-3.03, 4.864, -7.414], [-1.522, 9.068, -7.153], [1.516, 9.084, -7.113], [0.01, 2.941, -7.041], [-3.032, 8.072, -6.814], [-0.005, 8.101, -6.804], [3.04, 8.11, -6.775], [-1.506, 5.2, -6.265], [-0.004, 11.331, -6.263], [1.513, 5.243, -6.236], [3.035, 7.622, -5.011], [-0.002, 7.636, -5.03], [-3.032, 7.618, -5.028], [-1.519, 4.751, -4.484], [0.0, 10.878, -4.484], [1.519, 4.751, -4.484], [-1.519, 9.885, -4.196], [0.0, 3.757, -4.196], [1.519, 9.885, -4.196], [-1.519, 7.976, -3.866], [0.0, 1.848, -3.866], [1.519, 7.976, -3.866], [-1.519, 6.085, -3.178], [0.0, 12.213, -3.178], [1.519, 6.085, -3.178], [3.038, 8.141, -2.462], [0.0, 8.141, -2.462], [-3.038, 8.141, -2.462], [3.038, 6.251, -1.775], [0.0, 6.251, -1.775], [-3.038, 6.251, -1.775], [3.038, 4.341, -1.445], [0.0, 4.341, -1.445], [-3.038, 4.341, -1.445], [-1.519, 3.348, -1.156], [0.0, 9.476, -1.156], [1.519, 3.348, -1.156], [-1.519, 6.604, -0.616], [0.0, 0.476, -0.616], [1.519, 6.604, -0.616], [-1.519, 2.88, 0.616], [0.0, 9.008, 0.616], [1.519, 2.88, 0.616], [-1.519, 6.136, 1.156], [0.0, 0.008, 1.156], [1.519, 6.136, 1.156], [3.038, 5.143, 1.445], [0.0, 5.143, 1.445], [-3.038, 5.143, 1.445], [-1.519, 9.361, 1.775], [0.0, 3.233, 1.775], [1.519, 9.361, 1.775], [-1.519, 7.471, 2.462], [0.0, 1.343, 2.462], [1.519, 7.471, 2.462], [-1.519, 3.399, 3.178], [0.0, 9.527, 3.178], [1.519, 3.399, 3.178], [3.038, 7.636, 3.866], [0.0, 7.636, 3.866], [-3.038, 7.636, 3.866], [3.038, 5.727, 4.196], [0.0, 5.727, 4.196], [-3.038, 5.727, 4.196], [-1.519, 4.734, 4.484], [0.0, 10.861, 4.484], [1.519, 4.734, 4.484], [-1.522, 7.99, 5.017], [-0.004, 1.847, 5.046], [1.522, 7.998, 5.02], [-1.531, 4.281, 6.273], [-0.004, 10.409, 6.26], [1.514, 4.257, 6.248], [-1.524, 7.496, 6.776], [1.512, 7.534, 6.787], [-0.01, 1.393, 6.828], [0.002, 6.516, 7.034], [-3.045, 6.539, 7.13], [3.02, 6.559, 7.163], [-0.004, 4.616, 7.41], [3.035, 4.638, 7.409], [-3.055, 4.637, 7.449], [-1.551, 8.845, 8.062], [1.531, 8.86, 8.098], [-0.018, 2.719, 8.156], [1.535, 4.774, 8.77], [-0.046, 10.935, 8.815], [-1.528, 4.776, 8.862], [-0.009, 8.984, 9.355], [1.502, 2.856, 9.452], [-1.522, 2.964, 9.635], [-0.028, 7.104, 9.672], [-3.082, 7.094, 9.968], [1.476, 6.106, 10.087], [3.006, 7.229, 10.174], [-1.505, 6.069, 10.246], [0.001, 12.084, 10.414], [-1.466, 9.204, 10.664], [1.385, 9.425, 10.659], [0.102, 3.308, 10.77], [0.464, 4.852, 11.97], [-1.796, 8.059, 12.084], [0.407, 9.929, 12.351], [2.733, 6.594, 12.466], [-1.949, 5.391, 12.869], [0.189, 2.255, 12.956], [0.396, 7.324, 13.437], [2.615, 4.223, 13.564], [-2.034, 2.982, 13.983], [-4.246, 6.008, 14.103], [-2.006, 7.865, 14.612], [0.265, 4.816, 14.62], [0.285, 9.708, 15.244], [2.552, 6.666, 15.249], [-2.043, 5.4, 15.825], [0.229, 2.342, 15.827], [0.203, 7.229, 16.378], [2.485, 4.191, 16.382], [0.18, 12.1, 16.963], [2.442, 9.045, 16.932], [-2.127, 7.807, 17.557], [0.142, 4.735, 17.538], [0.164, 9.653, 18.171], [2.441, 6.599, 18.174], [-2.201, 5.352, 18.722], [0.082, 2.269, 18.689], [2.348, 4.076, 19.206], [0.069, 7.145, 19.236], [0.018, 12.025, 19.904], [2.309, 8.991, 19.88], [-2.177, 7.772, 20.519], [0.073, 4.734, 20.422]]}}, {"contact_face": "(101)", "contact_strains_percent": [3.9, -0.5], "area_angstrom2": 74.5, "formula": "Ga112Nb12O96", "electron_barrier_eV": 1.02, "hole_barrier_eV": 3.16, "interface_energy_J_per_m2": 1.45, "k_mesh": [4, 4, 1], "largest_force_eV_per_angstrom": 0.037, "relaxation_settled": true, "thickest_mixed_layer_angstrom": 0.0, "contact_atoms": 60, "contact_atoms_over_3.6_angstrom_from_the_semiconductors": 42, "structure_from_the_learned_potential": {"lattice_angstrom": [[4.557, 6.128, 0.0], [-7.596, 6.128, 0.0], [2.38, 1.506, 36.522]], "species": ["Nb", "Nb", "Nb", "Nb", "Ga", "Ga", "Ga", "Ga", "Ga", "Ga", "Ga", "Ga", "Ga", "Ga", "Ga", "Ga", "O", "O", "O", "O", "Ga", "Ga", "Ga", "Ga", "O", "O", "O", "O", "Ga", "Ga", "Ga", "Ga", "O", "O", "O", "O", "O", "O", "O", "O", "Ga", "Ga", "Ga", "Ga", "O", "O", "O", "O", "Ga", "Ga", "Ga", "Ga", "O", "O", "O", "O", "O", "O", "O", "O", "Ga", "Ga", "Ga", "Ga", "O", "O", "O", "O", "Ga", "Ga", "Ga", "Ga", "O", "O", "O", "O", "O", "O", "O", "O", "Ga", "Ga", "Ga", "Ga", "O", "O", "O", "O", "Ga", "Ga", "Ga", "Ga", "O", "O", "O", "O", "O", "O", "O", "O", "Ga", "Ga", "Ga", "Ga", "O", "O", "O", "O", "Ga", "Ga", "Ga", "Ga", "O", "O", "O", "O", "O", "O", "O", "O", "Ga", "Ga", "Ga", "Ga", "O", "O", "O", "O", "Ga", "Ga", "Ga", "Ga", "O", "O", "O", "O", "O", "O", "O", "O", "Ga", "Ga", "Ga", "Ga", "O", "O", "O", "O", "Ga", "Ga", "Ga", "Ga", "O", "O", "O", "O", "O", "O", "O", "O", "Ga", "Ga", "Ga", "Ga", "O", "O", "O", "O", "Ga", "Ga", "Ga", "Ga", "O", "O", "O", "O", "Ga", "Ga", "Ga", "Ga", "Ga", "Ga", "Ga", "Ga", "Ga", "Ga", "Ga", "Ga", "Nb", "Nb", "Nb", "Nb", "Ga", "Ga", "Ga", "Ga", "Ga", "Ga", "Ga", "Ga", "Ga", "Ga", "Ga", "Ga", "Nb", "Nb", "Nb", "Nb", "Ga", "Ga", "Ga", "Ga", "Ga", "Ga", "Ga", "Ga", "Ga", "Ga", "Ga", "Ga"], "cartesian_positions_angstrom": [[-1.111, 2.575, -14.849], [-1.452, 10.34, -14.836], [-3.851, 7.306, -14.696], [1.233, 5.709, -14.682], [-3.293, 4.433, -14.125], [-1.102, 7.663, -13.985], [4.027, 5.818, -14.006], [1.51, 2.801, -13.934], [-3.145, 9.384, -12.816], [-5.771, 6.392, -12.718], [-1.389, 3.876, -12.53], [2.541, 7.403, -12.616], [-0.496, 9.781, -12.441], [-2.83, 6.366, -12.42], [-0.048, 6.108, -12.342], [2.278, 4.719, -12.133], [2.904, 6.407, -10.939], [-6.052, 6.268, -10.862], [-3.021, 6.24, -10.62], [-0.01, 6.35, -10.545], [-3.056, 9.431, -10.253], [-1.491, 3.419, -10.128], [1.552, 3.385, -10.18], [-0.023, 9.452, -10.101], [0.032, 2.347, -9.932], [-3.01, 2.393, -9.814], [-4.572, 8.437, -9.844], [-1.56, 8.478, -9.725], [0.007, 0.447, -9.645], [-4.586, 6.562, -9.517], [1.512, 6.633, -9.423], [-1.538, 6.602, -9.38], [-3.095, 10.851, -8.999], [-4.578, 4.695, -8.83], [1.523, 4.71, -8.817], [-1.501, 4.698, -8.777], [-6.104, 6.725, -8.171], [3.057, 6.76, -8.18], [-3.054, 6.73, -8.068], [0.008, 6.764, -8.041], [3.032, 4.841, -7.45], [-1.521, 10.988, -7.428], [-3.038, 4.854, -7.379], [0.01, 4.849, -7.381], [0.004, 2.928, -7.134], [-3.035, 2.946, -7.092], [-4.562, 9.063, -7.129], [-1.53, 9.094, -7.076], [-6.077, 8.058, -6.823], [-1.514, 1.942, -6.809], [-3.044, 8.09, -6.785], [-0.006, 8.11, -6.757], [-3.05, 11.331, -6.301], [-4.57, 5.222, -6.263], [1.537, 5.22, -6.263], [-1.513, 5.22, -6.25], [-0.002, 7.604, -5.014], [-1.518, 1.475, -5.042], [-3.039, 7.608, -5.027], [-6.077, 7.604, -5.047], [-3.038, 10.878, -4.484], [-4.557, 4.751, -4.484], [1.519, 4.751, -4.484], [-1.519, 4.751, -4.484], [0.0, 3.757, -4.196], [-4.557, 9.885, -4.196], [-3.038, 3.757, -4.196], [-1.519, 9.885, -4.196], [0.0, 1.848, -3.866], [-4.557, 7.976, -3.866], [1.519, 7.976, -3.866], [-1.519, 7.976, -3.866], [-3.038, 12.213, -3.178], [-4.557, 6.085, -3.178], [1.519, 6.085, -3.178], [-1.519, 6.085, -3.178], [0.0, 8.141, -2.462], [-1.519, 2.013, -2.462], [-3.038, 8.141, -2.462], [-6.076, 8.141, -2.462], [0.0, 6.251, -1.775], [3.038, 6.251, -1.775], [-3.038, 6.251, -1.775], [-6.076, 6.251, -1.775], [0.0, 4.341, -1.445], [3.038, 4.341, -1.445], [-3.038, 4.341, -1.445], [-1.519, 10.469, -1.445], [0.0, 9.476, -1.156], [-1.519, 3.348, -1.156], [-3.038, 9.476, -1.156], [1.519, 3.348, -1.156], [0.0, 0.476, -0.616], [-4.557, 6.604, -0.616], [1.519, 6.604, -0.616], [-1.519, 6.604, -0.616], [0.0, 9.008, 0.616], [-1.519, 2.88, 0.616], [-3.038, 9.008, 0.616], [1.519, 2.88, 0.616], [0.0, 0.008, 1.156], [-4.557, 6.136, 1.156], [1.519, 6.136, 1.156], [-1.519, 6.136, 1.156], [0.0, 5.143, 1.445], [3.038, 5.143, 1.445], [-3.038, 5.143, 1.445], [-6.076, 5.143, 1.445], [0.0, 3.233, 1.775], [-4.557, 9.361, 1.775], [-3.038, 3.233, 1.775], [-1.519, 9.361, 1.775], [0.0, 1.343, 2.462], [-4.557, 7.471, 2.462], [1.519, 7.471, 2.462], [-1.519, 7.471, 2.462], [0.0, 9.527, 3.178], [-1.519, 3.399, 3.178], [-3.038, 9.527, 3.178], [1.519, 3.399, 3.178], [0.0, 7.636, 3.866], [-1.519, 1.509, 3.866], [-3.038, 7.636, 3.866], [-6.076, 7.636, 3.866], [0.0, 5.727, 4.196], [3.038, 5.727, 4.196], [-3.038, 5.727, 4.196], [-6.076, 5.727, 4.196], [-4.557, 4.734, 4.484], [-1.519, 4.734, 4.484], [-3.038, 10.861, 4.484], [1.519, 4.734, 4.484], [0.002, 1.881, 5.014], [-4.556, 8.004, 5.028], [1.517, 8.012, 5.041], [-1.518, 8.008, 5.048], [-4.547, 4.284, 6.302], [-1.537, 4.267, 6.264], [-3.026, 10.389, 6.262], [1.513, 4.263, 6.249], [0.007, 1.376, 6.758], [-4.551, 7.521, 6.786], [1.516, 7.544, 6.808], [-1.517, 7.554, 6.824], [-6.066, 6.518, 7.077], [3.036, 6.536, 7.078], [-3.032, 6.548, 7.13], [-0.002, 6.556, 7.132], [-0.01, 4.635, 7.379], [3.037, 4.629, 7.376], [-1.52, 10.752, 7.426], [-3.033, 4.642, 7.45], [-0.006, 2.724, 8.041], [-4.542, 8.882, 8.068], [-3.058, 2.728, 8.177], [-1.493, 8.888, 8.171], [1.501, 4.786, 8.775], [-1.523, 4.774, 8.819], [-3.019, 10.916, 8.83], [-4.503, 4.762, 9.005], [1.535, 2.881, 9.382], [-1.512, 2.856, 9.425], [-3.012, 9.048, 9.517], [-0.009, 9.038, 9.646], [-6.033, 7.132, 9.726], [-3.019, 7.172, 9.846], [3.018, 7.095, 9.779], [-0.032, 7.137, 9.926], [-7.572, 6.164, 10.094], [-1.548, 6.097, 10.183], [1.5, 6.08, 10.108], [-4.535, 6.183, 10.254], [0.007, 3.132, 10.551], [-4.576, 9.369, 10.62], [-1.547, 9.343, 10.865], [-2.907, 3.069, 10.939], [-2.288, 4.761, 12.135], [0.071, 3.443, 12.339], [-4.775, 9.238, 12.417], [-7.131, 5.832, 12.438], [1.439, 5.648, 12.499], [-2.541, 2.094, 12.626], [-1.824, 9.208, 12.717], [-4.468, 6.25, 12.813], [-1.526, 6.673, 13.922], [-4.055, 3.659, 13.995], [1.07, 1.831, 13.974], [3.272, 5.033, 14.128], [-1.267, 3.754, 14.692], [-3.769, 8.308, 14.702], [-6.167, 5.278, 14.829], [1.086, 6.895, 14.852], [-1.155, 8.6, 15.715], [-0.817, 1.01, 15.665], [-3.379, 5.588, 15.597], [1.439, 3.982, 15.649], [-2.982, 2.791, 16.513], [-5.585, 7.326, 16.482], [-0.699, 5.759, 16.487], [-3.369, 10.329, 16.501], [-5.13, 4.509, 17.379], [-0.23, 2.97, 17.396], [-2.876, 7.532, 17.412], [2.053, 6.015, 17.385], [-7.375, 6.25, 18.212], [-2.429, 4.736, 18.309], [-5.104, 9.317, 18.259], [-0.14, 7.799, 18.263], [-2.361, 9.571, 19.098], [-1.974, 1.881, 19.112], [-4.666, 6.473, 19.126], [0.302, 4.964, 19.121], [-4.213, 3.663, 20.037], [0.773, 2.064, 20.007], [-1.859, 6.783, 20.027], [3.054, 5.224, 20.034], [-6.418, 5.394, 20.903], [-1.382, 3.842, 20.845], [-4.083, 8.504, 20.795], [0.917, 6.997, 20.865]]}, "structure_relaxed_in_r2scan": {"lattice_angstrom": [[4.557, 6.128, 0.0], [-7.596, 6.128, 0.0], [2.458, 1.364, 36.485]], "species": ["Nb", "Nb", "Nb", "Nb", "Ga", "Ga", "Ga", "Ga", "Ga", "Ga", "Ga", "Ga", "Ga", "Ga", "Ga", "Ga", "O", "O", "O", "O", "Ga", "Ga", "Ga", "Ga", "O", "O", "O", "O", "Ga", "Ga", "Ga", "Ga", "O", "O", "O", "O", "O", "O", "O", "O", "Ga", "Ga", "Ga", "Ga", "O", "O", "O", "O", "Ga", "Ga", "Ga", "Ga", "O", "O", "O", "O", "O", "O", "O", "O", "Ga", "Ga", "Ga", "Ga", "O", "O", "O", "O", "Ga", "Ga", "Ga", "Ga", "O", "O", "O", "O", "O", "O", "O", "O", "Ga", "Ga", "Ga", "Ga", "O", "O", "O", "O", "Ga", "Ga", "Ga", "Ga", "O", "O", "O", "O", "O", "O", "O", "O", "Ga", "Ga", "Ga", "Ga", "O", "O", "O", "O", "Ga", "Ga", "Ga", "Ga", "O", "O", "O", "O", "O", "O", "O", "O", "Ga", "Ga", "Ga", "Ga", "O", "O", "O", "O", "Ga", "Ga", "Ga", "Ga", "O", "O", "O", "O", "O", "O", "O", "O", "Ga", "Ga", "Ga", "Ga", "O", "O", "O", "O", "Ga", "Ga", "Ga", "Ga", "O", "O", "O", "O", "O", "O", "O", "O", "Ga", "Ga", "Ga", "Ga", "O", "O", "O", "O", "Ga", "Ga", "Ga", "Ga", "O", "O", "O", "O", "Ga", "Ga", "Ga", "Ga", "Ga", "Ga", "Ga", "Ga", "Ga", "Ga", "Ga", "Ga", "Nb", "Nb", "Nb", "Nb", "Ga", "Ga", "Ga", "Ga", "Ga", "Ga", "Ga", "Ga", "Ga", "Ga", "Ga", "Ga", "Nb", "Nb", "Nb", "Nb", "Ga", "Ga", "Ga", "Ga", "Ga", "Ga", "Ga", "Ga", "Ga", "Ga", "Ga", "Ga"], "cartesian_positions_angstrom": [[-1.111, 2.617, -14.817], [-1.486, 10.413, -14.763], [-3.872, 7.366, -14.659], [1.223, 5.747, -14.661], [-3.283, 4.478, -14.066], [-1.1, 7.71, -13.969], [4.005, 5.901, -14.039], [1.513, 2.882, -13.96], [-3.186, 9.455, -12.809], [-5.699, 6.344, -12.719], [-1.351, 3.919, -12.488], [2.574, 7.455, -12.571], [-0.484, 9.76, -12.421], [-2.82, 6.464, -12.399], [-0.066, 6.184, -12.342], [2.204, 4.75, -12.134], [2.912, 6.411, -10.922], [-6.043, 6.3, -10.86], [-3.018, 6.266, -10.598], [-0.008, 6.352, -10.528], [-3.041, 9.438, -10.261], [-1.502, 3.418, -10.13], [1.541, 3.398, -10.193], [-0.019, 9.459, -10.106], [0.03, 2.351, -9.893], [-3.018, 2.395, -9.752], [-4.57, 8.468, -9.824], [-1.555, 8.484, -9.687], [0.012, 0.456, -9.654], [-4.584, 6.586, -9.518], [1.511, 6.638, -9.413], [-1.535, 6.607, -9.373], [-3.078, 10.862, -8.983], [-4.574, 4.707, -8.817], [1.525, 4.715, -8.797], [-1.506, 4.701, -8.755], [-6.094, 6.737, -8.161], [3.055, 6.762, -8.161], [-3.054, 6.739, -8.052], [0.006, 6.765, -8.022], [3.035, 4.854, -7.457], [-1.518, 10.998, -7.441], [-3.04, 4.864, -7.386], [0.01, 4.857, -7.384], [0.005, 2.939, -7.101], [-3.034, 2.96, -7.052], [-4.561, 9.079, -7.104], [-1.528, 9.108, -7.051], [-6.074, 8.069, -6.828], [-1.515, 1.951, -6.812], [-3.042, 8.102, -6.787], [-0.007, 8.121, -6.759], [-3.046, 11.328, -6.293], [-4.571, 5.222, -6.253], [1.538, 5.218, -6.252], [-1.514, 5.221, -6.238], [-0.002, 7.621, -5.006], [-1.517, 1.49, -5.033], [-3.039, 7.626, -5.019], [-6.076, 7.622, -5.04], [-3.038, 10.878, -4.484], [-4.557, 4.751, -4.484], [1.519, 4.751, -4.484], [-1.519, 4.751, -4.484], [0.0, 3.757, -4.196], [-4.557, 9.885, -4.196], [-3.038, 3.757, -4.196], [-1.519, 9.885, -4.196], [0.0, 1.848, -3.866], [-4.557, 7.976, -3.866], [1.519, 7.976, -3.866], [-1.519, 7.976, -3.866], [-3.038, 12.213, -3.178], [-4.557, 6.085, -3.178], [1.519, 6.085, -3.178], [-1.519, 6.085, -3.178], [0.0, 8.141, -2.462], [-1.519, 2.013, -2.462], [-3.038, 8.141, -2.462], [-6.076, 8.141, -2.462], [0.0, 6.251, -1.775], [3.038, 6.251, -1.775], [-3.038, 6.251, -1.775], [-6.076, 6.251, -1.775], [0.0, 4.341, -1.445], [3.038, 4.341, -1.445], [-3.038, 4.341, -1.445], [-1.519, 10.469, -1.445], [0.0, 9.476, -1.156], [-1.519, 3.348, -1.156], [-3.038, 9.476, -1.156], [1.519, 3.348, -1.156], [0.0, 0.476, -0.616], [-4.557, 6.604, -0.616], [1.519, 6.604, -0.616], [-1.519, 6.604, -0.616], [0.0, 9.008, 0.616], [-1.519, 2.88, 0.616], [-3.038, 9.008, 0.616], [1.519, 2.88, 0.616], [0.0, 0.008, 1.156], [-4.557, 6.136, 1.156], [1.519, 6.136, 1.156], [-1.519, 6.136, 1.156], [0.0, 5.143, 1.445], [3.038, 5.143, 1.445], [-3.038, 5.143, 1.445], [-6.076, 5.143, 1.445], [0.0, 3.233, 1.775], [-4.557, 9.361, 1.775], [-3.038, 3.233, 1.775], [-1.519, 9.361, 1.775], [0.0, 1.343, 2.462], [-4.557, 7.471, 2.462], [1.519, 7.471, 2.462], [-1.519, 7.471, 2.462], [0.0, 9.527, 3.178], [-1.519, 3.399, 3.178], [-3.038, 9.527, 3.178], [1.519, 3.399, 3.178], [0.0, 7.636, 3.866], [-1.519, 1.509, 3.866], [-3.038, 7.636, 3.866], [-6.076, 7.636, 3.866], [0.0, 5.727, 4.196], [3.038, 5.727, 4.196], [-3.038, 5.727, 4.196], [-6.076, 5.727, 4.196], [-4.557, 4.734, 4.484], [-1.519, 4.734, 4.484], [-3.038, 10.861, 4.484], [1.519, 4.734, 4.484], [0.002, 1.866, 5.005], [-4.557, 7.988, 5.019], [1.516, 7.998, 5.031], [-1.52, 7.993, 5.04], [-4.552, 4.288, 6.293], [-1.538, 4.272, 6.253], [-3.025, 10.392, 6.253], [1.514, 4.266, 6.238], [0.006, 1.371, 6.761], [-4.555, 7.516, 6.79], [1.515, 7.543, 6.812], [-1.522, 7.55, 6.829], [-6.07, 6.511, 7.056], [3.033, 6.529, 7.042], [-3.036, 6.54, 7.105], [-0.005, 6.552, 7.099], [-0.009, 4.635, 7.383], [3.04, 4.626, 7.386], [-1.521, 10.747, 7.442], [-3.036, 4.637, 7.456], [-0.003, 2.73, 8.022], [-4.543, 8.879, 8.055], [-3.056, 2.734, 8.159], [-1.504, 8.882, 8.163], [1.506, 4.793, 8.753], [-1.527, 4.778, 8.797], [-3.023, 10.913, 8.817], [-4.521, 4.758, 8.987], [1.53, 2.887, 9.378], [-1.512, 2.861, 9.416], [-3.018, 9.034, 9.52], [-0.018, 9.038, 9.658], [-6.036, 7.136, 9.693], [-3.026, 7.152, 9.824], [3.028, 7.105, 9.723], [-0.031, 7.142, 9.89], [-7.575, 6.166, 10.101], [-1.539, 6.095, 10.193], [1.514, 6.09, 10.114], [-4.552, 6.182, 10.264], [0.004, 3.137, 10.534], [-4.584, 9.353, 10.602], [-1.563, 9.315, 10.866], [-2.925, 3.084, 10.925], [-2.206, 4.752, 12.137], [0.066, 3.388, 12.343], [-4.805, 9.16, 12.402], [-7.171, 5.846, 12.422], [1.393, 5.611, 12.463], [-2.602, 2.049, 12.58], [-1.922, 9.27, 12.723], [-4.443, 6.171, 12.818], [-1.575, 6.613, 13.961], [-4.06, 3.581, 14.046], [1.035, 1.792, 13.958], [3.242, 5.014, 14.079], [-1.29, 3.732, 14.665], [-3.781, 8.261, 14.672], [-6.156, 5.211, 14.764], [1.046, 6.867, 14.821], [-1.137, 8.542, 15.71], [-0.826, 0.968, 15.632], [-3.38, 5.515, 15.63], [1.435, 3.936, 15.588], [-2.948, 2.72, 16.516], [-5.599, 7.269, 16.449], [-0.683, 5.706, 16.503], [-3.376, 10.301, 16.444], [-5.124, 4.441, 17.406], [-0.202, 2.913, 17.4], [-2.856, 7.478, 17.419], [2.064, 5.957, 17.375], [-7.346, 6.179, 18.189], [-2.404, 4.675, 18.303], [-5.072, 9.246, 18.204], [-0.126, 7.74, 18.287], [-2.342, 9.509, 19.072], [-1.956, 1.819, 19.084], [-4.627, 6.422, 19.081], [0.332, 4.9, 19.111], [-4.164, 3.599, 20.033], [0.783, 2.005, 19.971], [-1.816, 6.689, 20.045], [3.072, 5.152, 19.98], [-6.375, 5.344, 20.857], [-1.33, 3.764, 20.856], [-4.061, 8.441, 20.782], [0.961, 6.93, 20.889]]}}, {"contact_face": "(101)", "contact_strains_percent": [3.9, -0.5], "area_angstrom2": 74.5, "formula": "Ga113Nb12O99", "electron_barrier_eV": 0.42, "hole_barrier_eV": 3.77, "interface_energy_J_per_m2": 1.57, "k_mesh": [4, 4, 1], "largest_force_eV_per_angstrom": 0.036, "relaxation_settled": true, "thickest_mixed_layer_angstrom": 0.0, "contact_atoms": 60, "contact_atoms_over_3.6_angstrom_from_the_semiconductors": 40, "structure_from_the_learned_potential": {"lattice_angstrom": [[4.557, 6.128, 0.0], [-7.596, 6.128, 0.0], [-3.764, 2.12, 37.349]], "species": ["Nb", "Nb", "Nb", "Ga", "Ga", "Ga", "Ga", "Nb", "Ga", "Ga", "Ga", "Ga", "Ga", "Ga", "Ga", "Ga", "O", "Ga", "O", "O", "O", "O", "O", "O", "O", "Ga", "Ga", "O", "Ga", "Ga", "O", "O", "O", "Ga", "Ga", "Ga", "Ga", "O", "O", "O", "O", "O", "O", "O", "O", "Ga", "Ga", "Ga", "Ga", "O", "O", "O", "O", "Ga", "Ga", "Ga", "Ga", "O", "O", "O", "O", "O", "O", "O", "O", "Ga", "Ga", "Ga", "Ga", "O", "O", "O", "O", "Ga", "Ga", "Ga", "Ga", "O", "O", "O", "O", "O", "O", "O", "O", "Ga", "Ga", "Ga", "Ga", "O", "O", "O", "O", "Ga", "Ga", "Ga", "Ga", "O", "O", "O", "O", "O", "O", "O", "O", "Ga", "Ga", "Ga", "Ga", "O", "O", "O", "O", "Ga", "Ga", "Ga", "Ga", "O", "O", "O", "O", "O", "O", "O", "O", "Ga", "Ga", "Ga", "Ga", "O", "O", "O", "O", "Ga", "Ga", "Ga", "Ga", "O", "O", "O", "O", "O", "O", "O", "O", "Ga", "Ga", "Ga", "Ga", "O", "O", "O", "O", "Ga", "Ga", "Ga", "Ga", "O", "O", "O", "O", "O", "O", "O", "O", "Ga", "Ga", "Ga", "Ga", "O", "O", "O", "O", "Ga", "Ga", "Ga", "Ga", "O", "O", "O", "Ga", "Ga", "Ga", "Ga", "Ga", "Ga", "Ga", "Ga", "Ga", "Ga", "Ga", "Ga", "Nb", "Nb", "Nb", "Nb", "Ga", "Ga", "Ga", "Ga", "Ga", "Ga", "Ga", "Ga", "Ga", "Ga", "Ga", "Ga", "Nb", "Nb", "Nb", "Nb", "Ga", "Ga", "Ga", "Ga", "Ga", "Ga", "Ga", "Ga", "Ga", "Ga", "Ga", "Ga"], "cartesian_positions_angstrom": [[2.121, 3.763, -15.639], [-0.577, 8.448, -15.491], [-2.828, 5.278, -15.353], [-3.356, 7.96, -14.725], [-0.61, 3.583, -14.795], [1.622, 6.377, -14.715], [-5.483, 5.096, -14.732], [-0.069, 0.668, -14.622], [-0.885, 6.402, -13.898], [-2.988, 2.799, -13.775], [-3.945, 10.546, -13.498], [1.41, 2.732, -13.339], [-1.214, 9.233, -12.988], [-6.432, 6.392, -12.492], [2.961, 7.16, -12.45], [-3.038, 5.191, -12.362], [-2.838, 9.786, -12.091], [0.069, 5.203, -12.077], [-4.483, 3.903, -11.826], [1.438, 3.911, -11.806], [-1.485, 4.135, -11.694], [2.994, 6.353, -10.769], [-3.061, 6.192, -10.763], [-6.116, 6.196, -10.735], [0.037, 6.25, -10.584], [-3.032, 9.456, -10.245], [0.01, 9.448, -10.065], [-4.543, 8.435, -10.034], [1.535, 3.306, -10.04], [-1.511, 3.361, -10.023], [-1.519, 8.446, -10.002], [-0.002, 2.318, -9.929], [1.538, 8.48, -9.867], [-4.547, 6.54, -9.582], [-1.545, 6.555, -9.537], [-0.03, 0.426, -9.514], [1.527, 6.591, -9.458], [-3.075, 10.789, -8.946], [-4.573, 4.69, -8.833], [1.545, 4.678, -8.82], [-1.518, 4.703, -8.767], [-3.046, 6.753, -8.168], [-6.087, 6.736, -8.167], [3.049, 6.736, -8.121], [0.008, 6.757, -8.091], [-1.511, 10.977, -7.427], [3.032, 4.822, -7.416], [-3.035, 4.87, -7.387], [-0.006, 4.875, -7.377], [-4.568, 9.033, -7.194], [-1.518, 9.061, -7.189], [-0.0, 2.936, -7.158], [-3.034, 2.948, -7.13], [-3.036, 8.075, -6.822], [-6.086, 8.055, -6.81], [-1.519, 1.952, -6.792], [0.001, 8.088, -6.786], [-3.037, 11.303, -6.3], [-4.563, 5.222, -6.273], [1.529, 5.204, -6.268], [-1.524, 5.242, -6.25], [-0.001, 7.614, -5.035], [-1.517, 1.471, -5.041], [-3.039, 7.623, -5.056], [-6.079, 7.603, -5.049], [-3.038, 10.878, -4.484], [-4.557, 4.751, -4.484], [1.519, 4.751, -4.484], [-1.519, 4.751, -4.484], [0.0, 3.757, -4.196], [-4.557, 9.885, -4.196], [-3.038, 3.757, -4.196], [-1.519, 9.885, -4.196], [0.0, 1.848, -3.866], [-4.557, 7.976, -3.866], [1.519, 7.976, -3.866], [-1.519, 7.976, -3.866], [-3.038, 12.213, -3.178], [-4.557, 6.085, -3.178], [1.519, 6.085, -3.178], [-1.519, 6.085, -3.178], [0.0, 8.141, -2.462], [-1.519, 2.013, -2.462], [-3.038, 8.141, -2.462], [-6.076, 8.141, -2.462], [0.0, 6.251, -1.775], [3.038, 6.251, -1.775], [-3.038, 6.251, -1.775], [-6.076, 6.251, -1.775], [0.0, 4.341, -1.445], [3.038, 4.341, -1.445], [-3.038, 4.341, -1.445], [-1.519, 10.469, -1.445], [0.0, 9.476, -1.156], [-1.519, 3.348, -1.156], [-3.038, 9.476, -1.156], [1.519, 3.348, -1.156], [0.0, 0.476, -0.616], [-4.557, 6.604, -0.616], [1.519, 6.604, -0.616], [-1.519, 6.604, -0.616], [0.0, 9.008, 0.616], [-1.519, 2.88, 0.616], [-3.038, 9.008, 0.616], [1.519, 2.88, 0.616], [0.0, 0.008, 1.156], [-4.557, 6.136, 1.156], [1.519, 6.136, 1.156], [-1.519, 6.136, 1.156], [0.0, 5.143, 1.445], [3.038, 5.143, 1.445], [-3.038, 5.143, 1.445], [-6.076, 5.143, 1.445], [0.0, 3.233, 1.775], [-4.557, 9.361, 1.775], [-3.038, 3.233, 1.775], [-1.519, 9.361, 1.775], [0.0, 1.343, 2.462], [-4.557, 7.471, 2.462], [1.519, 7.471, 2.462], [-1.519, 7.471, 2.462], [0.0, 9.527, 3.178], [-1.519, 3.399, 3.178], [-3.038, 9.527, 3.178], [1.519, 3.399, 3.178], [0.0, 7.636, 3.866], [-1.519, 1.509, 3.866], [-3.038, 7.636, 3.866], [-6.076, 7.636, 3.866], [0.0, 5.727, 4.196], [3.038, 5.727, 4.196], [-3.038, 5.727, 4.196], [-6.076, 5.727, 4.196], [-4.557, 4.734, 4.484], [-1.519, 4.734, 4.484], [-3.038, 10.861, 4.484], [1.519, 4.734, 4.484], [-0.004, 1.901, 5.023], [-4.556, 8.015, 5.037], [1.519, 8.015, 5.05], [-1.516, 8.002, 5.029], [-4.545, 4.268, 6.295], [-1.527, 4.324, 6.316], [-3.051, 10.398, 6.258], [1.531, 4.308, 6.276], [0.016, 1.369, 6.752], [-1.536, 7.49, 6.762], [1.524, 7.526, 6.798], [-4.563, 7.545, 6.797], [-6.066, 6.522, 7.053], [-3.055, 6.554, 7.143], [3.043, 6.558, 7.139], [0.0, 6.568, 7.173], [-1.542, 10.771, 7.388], [0.028, 4.658, 7.415], [3.05, 4.629, 7.43], [-3.05, 4.679, 7.483], [0.05, 2.739, 8.04], [-1.575, 8.854, 8.05], [-4.548, 8.864, 8.118], [-3.044, 2.716, 8.204], [-3.05, 10.908, 8.81], [1.501, 4.762, 8.867], [-4.499, 4.75, 8.912], [-1.547, 4.746, 8.972], [-1.376, 2.834, 9.293], [-0.151, 8.944, 9.312], [-3.053, 8.987, 9.52], [1.564, 2.871, 9.528], [-6.068, 7.108, 9.699], [3.008, 7.175, 9.853], [-2.986, 7.082, 9.928], [0.009, 7.157, 9.931], [-3.028, 12.255, 10.146], [1.521, 6.093, 10.21], [-4.564, 6.127, 10.272], [-1.49, 6.08, 10.413], [-1.474, 9.381, 10.62], [-0.058, 3.114, 10.692], [-4.532, 9.233, 10.716], [-0.807, 9.759, 12.317], [-0.566, 2.815, 12.419], [-2.986, 11.513, 12.435], [-4.282, 9.154, 12.556], [1.766, 5.534, 12.547], [-5.067, 6.314, 12.724], [-1.064, 5.588, 12.91], [1.205, 8.292, 13.002], [1.296, 3.554, 14.147], [-1.523, 7.981, 14.043], [-3.51, 4.936, 14.11], [3.482, 6.644, 14.205], [-1.807, 10.91, 14.838], [-1.425, 3.295, 14.828], [-4.166, 7.801, 14.869], [0.798, 6.298, 14.961], [-1.865, 6.052, 15.816], [0.801, 1.436, 15.75], [0.344, 9.067, 15.687], [3.089, 4.513, 15.801], [-4.603, 5.792, 16.605], [2.546, 7.409, 16.635], [-2.379, 8.875, 16.556], [0.338, 4.248, 16.624], [-2.472, 4.041, 17.477], [-2.821, 11.698, 17.482], [-0.184, 7.114, 17.497], [-5.115, 8.618, 17.5], [-0.258, 2.27, 18.371], [-0.648, 9.928, 18.318], [2.058, 5.361, 18.395], [-2.884, 6.904, 18.385], [-0.678, 5.088, 19.207], [-5.615, 6.604, 19.218], [1.622, 8.144, 19.228], [-3.352, 9.67, 19.207], [-3.473, 4.704, 20.137], [3.888, 6.378, 20.124], [-0.932, 7.954, 20.145], [1.484, 3.316, 20.139], [-1.319, 3.092, 21.016], [-1.579, 10.616, 20.925], [1.059, 6.116, 21.019], [-3.898, 7.65, 20.882]]}, "structure_relaxed_in_r2scan": {"lattice_angstrom": [[4.557, 6.128, 0.0], [-7.596, 6.128, 0.0], [-3.768, 2.325, 37.218]], "species": ["Nb", "Nb", "Nb", "Ga", "Ga", "Ga", "Ga", "Nb", "Ga", "Ga", "Ga", "Ga", "Ga", "Ga", "Ga", "Ga", "O", "Ga", "O", "O", "O", "O", "O", "O", "O", "Ga", "Ga", "O", "Ga", "Ga", "O", "O", "O", "Ga", "Ga", "Ga", "Ga", "O", "O", "O", "O", "O", "O", "O", "O", "Ga", "Ga", "Ga", "Ga", "O", "O", "O", "O", "Ga", "Ga", "Ga", "Ga", "O", "O", "O", "O", "O", "O", "O", "O", "Ga", "Ga", "Ga", "Ga", "O", "O", "O", "O", "Ga", "Ga", "Ga", "Ga", "O", "O", "O", "O", "O", "O", "O", "O", "Ga", "Ga", "Ga", "Ga", "O", "O", "O", "O", "Ga", "Ga", "Ga", "Ga", "O", "O", "O", "O", "O", "O", "O", "O", "Ga", "Ga", "Ga", "Ga", "O", "O", "O", "O", "Ga", "Ga", "Ga", "Ga", "O", "O", "O", "O", "O", "O", "O", "O", "Ga", "Ga", "Ga", "Ga", "O", "O", "O", "O", "Ga", "Ga", "Ga", "Ga", "O", "O", "O", "O", "O", "O", "O", "O", "Ga", "Ga", "Ga", "Ga", "O", "O", "O", "O", "Ga", "Ga", "Ga", "Ga", "O", "O", "O", "O", "O", "O", "O", "O", "Ga", "Ga", "Ga", "Ga", "O", "O", "O", "O", "Ga", "Ga", "Ga", "Ga", "O", "O", "O", "Ga", "Ga", "Ga", "Ga", "Ga", "Ga", "Ga", "Ga", "Ga", "Ga", "Ga", "Ga", "Nb", "Nb", "Nb", "Nb", "Ga", "Ga", "Ga", "Ga", "Ga", "Ga", "Ga", "Ga", "Ga", "Ga", "Ga", "Ga", "Nb", "Nb", "Nb", "Nb", "Ga", "Ga", "Ga", "Ga", "Ga", "Ga", "Ga", "Ga", "Ga", "Ga", "Ga", "Ga"], "cartesian_positions_angstrom": [[2.078, 3.68, -15.505], [-0.657, 8.396, -15.402], [-2.886, 5.235, -15.323], [-3.408, 7.998, -14.78], [-0.578, 3.357, -14.668], [1.531, 6.286, -14.535], [-5.564, 5.142, -14.582], [-0.275, 0.553, -15.437], [-1.077, 6.449, -13.767], [-2.934, 2.685, -13.765], [-3.845, 10.708, -13.577], [1.618, 2.682, -13.142], [-1.186, 9.321, -12.954], [-6.159, 6.488, -12.554], [3.177, 7.116, -12.599], [-3.045, 5.123, -12.348], [-2.868, 9.833, -12.101], [0.051, 5.214, -12.074], [-4.452, 3.889, -11.738], [1.426, 3.988, -11.722], [-1.486, 4.146, -11.623], [3.036, 6.42, -10.799], [-3.067, 6.196, -10.749], [-6.114, 6.151, -10.707], [0.033, 6.288, -10.574], [-3.049, 9.485, -10.275], [-0.001, 9.431, -10.011], [-4.545, 8.453, -9.982], [1.531, 3.322, -10.01], [-1.508, 3.337, -10.001], [-1.549, 8.462, -9.966], [0.012, 2.334, -9.824], [1.534, 8.49, -9.766], [-4.565, 6.54, -9.608], [-1.559, 6.56, -9.554], [-0.015, 0.419, -9.569], [1.554, 6.598, -9.505], [-3.086, 10.792, -8.918], [-4.565, 4.688, -8.786], [1.544, 4.706, -8.791], [-1.515, 4.706, -8.743], [-3.05, 6.758, -8.149], [-6.087, 6.738, -8.136], [3.053, 6.743, -8.113], [0.006, 6.769, -8.072], [-1.512, 10.999, -7.431], [3.037, 4.849, -7.427], [-3.035, 4.889, -7.392], [-0.005, 4.907, -7.383], [-4.57, 9.059, -7.137], [-1.517, 9.084, -7.133], [0.001, 2.965, -7.086], [-3.032, 2.971, -7.055], [-3.038, 8.086, -6.83], [-6.087, 8.066, -6.812], [-1.516, 1.958, -6.802], [0.003, 8.097, -6.786], [-3.037, 11.315, -6.28], [-4.562, 5.236, -6.25], [1.532, 5.22, -6.248], [-1.525, 5.26, -6.229], [-0.001, 7.631, -5.016], [-1.516, 1.489, -5.027], [-3.039, 7.645, -5.041], [-6.079, 7.621, -5.03], [-3.038, 10.878, -4.484], [-4.557, 4.751, -4.484], [1.519, 4.751, -4.484], [-1.519, 4.751, -4.484], [0.0, 3.757, -4.196], [-4.557, 9.885, -4.196], [-3.038, 3.757, -4.196], [-1.519, 9.885, -4.196], [0.0, 1.848, -3.866], [-4.557, 7.976, -3.866], [1.519, 7.976, -3.866], [-1.519, 7.976, -3.866], [-3.038, 12.213, -3.178], [-4.557, 6.085, -3.178], [1.519, 6.085, -3.178], [-1.519, 6.085, -3.178], [0.0, 8.141, -2.462], [-1.519, 2.013, -2.462], [-3.038, 8.141, -2.462], [-6.076, 8.141, -2.462], [0.0, 6.251, -1.775], [3.038, 6.251, -1.775], [-3.038, 6.251, -1.775], [-6.076, 6.251, -1.775], [0.0, 4.341, -1.445], [3.038, 4.341, -1.445], [-3.038, 4.341, -1.445], [-1.519, 10.469, -1.445], [0.0, 9.476, -1.156], [-1.519, 3.348, -1.156], [-3.038, 9.476, -1.156], [1.519, 3.348, -1.156], [0.0, 0.476, -0.616], [-4.557, 6.604, -0.616], [1.519, 6.604, -0.616], [-1.519, 6.604, -0.616], [0.0, 9.008, 0.616], [-1.519, 2.88, 0.616], [-3.038, 9.008, 0.616], [1.519, 2.88, 0.616], [0.0, 0.008, 1.156], [-4.557, 6.136, 1.156], [1.519, 6.136, 1.156], [-1.519, 6.136, 1.156], [0.0, 5.143, 1.445], [3.038, 5.143, 1.445], [-3.038, 5.143, 1.445], [-6.076, 5.143, 1.445], [0.0, 3.233, 1.775], [-4.557, 9.361, 1.775], [-3.038, 3.233, 1.775], [-1.519, 9.361, 1.775], [0.0, 1.343, 2.462], [-4.557, 7.471, 2.462], [1.519, 7.471, 2.462], [-1.519, 7.471, 2.462], [0.0, 9.527, 3.178], [-1.519, 3.399, 3.178], [-3.038, 9.527, 3.178], [1.519, 3.399, 3.178], [0.0, 7.636, 3.866], [-1.519, 1.509, 3.866], [-3.038, 7.636, 3.866], [-6.076, 7.636, 3.866], [0.0, 5.727, 4.196], [3.038, 5.727, 4.196], [-3.038, 5.727, 4.196], [-6.076, 5.727, 4.196], [-4.557, 4.734, 4.484], [-1.519, 4.734, 4.484], [-3.038, 10.861, 4.484], [1.519, 4.734, 4.484], [-0.003, 1.879, 5.005], [-4.556, 7.992, 5.021], [1.519, 7.994, 5.036], [-1.517, 7.981, 5.016], [-4.543, 4.264, 6.277], [-1.528, 4.313, 6.292], [-3.047, 10.38, 6.236], [1.528, 4.288, 6.255], [0.014, 1.353, 6.75], [-1.536, 7.479, 6.768], [1.525, 7.517, 6.805], [-4.563, 7.527, 6.798], [-6.067, 6.501, 7.003], [-3.054, 6.531, 7.1], [3.041, 6.531, 7.08], [0.002, 6.546, 7.12], [-1.54, 10.754, 7.397], [0.026, 4.642, 7.424], [3.047, 4.606, 7.431], [-3.044, 4.659, 7.496], [0.041, 2.725, 8.009], [-1.559, 8.84, 8.038], [-4.542, 8.851, 8.093], [-3.044, 2.708, 8.181], [-3.04, 10.896, 8.77], [1.506, 4.753, 8.832], [-4.51, 4.739, 8.894], [-1.538, 4.733, 8.933], [-1.363, 2.821, 9.292], [-0.15, 8.93, 9.329], [-3.05, 8.973, 9.524], [1.563, 2.858, 9.532], [-6.061, 7.091, 9.647], [3.008, 7.151, 9.786], [-2.978, 7.065, 9.89], [0.009, 7.138, 9.888], [-3.021, 12.237, 10.127], [1.523, 6.081, 10.218], [-4.56, 6.127, 10.286], [-1.485, 6.071, 10.437], [-1.48, 9.35, 10.622], [-0.047, 3.08, 10.669], [-4.534, 9.223, 10.681], [-0.862, 9.888, 12.313], [-0.422, 2.624, 12.432], [-3.024, 11.581, 12.397], [-4.287, 9.241, 12.548], [1.752, 5.551, 12.538], [-5.12, 6.461, 12.72], [-1.08, 5.463, 12.918], [1.135, 8.422, 13.04], [1.314, 3.583, 14.101], [-1.499, 8.014, 14.05], [-3.544, 5.043, 14.14], [3.467, 6.716, 14.135], [-1.796, 10.937, 14.786], [-1.459, 3.337, 14.79], [-4.111, 7.829, 14.86], [0.762, 6.365, 14.911], [-1.894, 6.116, 15.829], [0.797, 1.478, 15.677], [0.324, 9.162, 15.716], [3.08, 4.581, 15.731], [-4.667, 5.857, 16.591], [2.539, 7.45, 16.59], [-2.37, 8.94, 16.558], [0.333, 4.309, 16.562], [-2.487, 4.105, 17.481], [-2.842, 11.77, 17.476], [-0.188, 7.18, 17.508], [-5.119, 8.678, 17.443], [-0.273, 2.35, 18.308], [-0.661, 10.004, 18.333], [2.029, 5.425, 18.329], [-2.938, 6.946, 18.36], [-0.684, 5.164, 19.211], [-5.656, 6.696, 19.213], [1.533, 8.251, 19.205], [-3.397, 9.771, 19.18], [-3.475, 4.899, 20.059], [3.78, 6.531, 20.087], [-1.202, 8.023, 20.069], [1.515, 3.375, 20.023], [-1.363, 3.188, 20.951], [-1.677, 10.758, 20.885], [1.036, 6.305, 20.958], [-3.967, 7.745, 20.952]]}}], "notes_on_the_results": {"known_limit": "This design's search didn't favour stoichiometric faces.", "notes": ["the chemical potentials given are in the middle of the range that the two crystals allow; the search could add or remove atoms at those, as if from a reservoir, and the interface energy includes what that gained; had the two crystals been their only source, with pure elements left over, the same cells would give about 1.7 J/m², or less if those elements reacted in turn", "at electron barriers under 0.31 eV the Fermi level is inside r²SCAN's own conduction band, whose electrons may hold the barrier up", "the valence edge is the highest level on the k-mesh, without spin–orbit coupling, so the gap and the hole barrier may be a little over this method's converged values"]}, "run_times": ["structure search with the learned potential PET-MAD, 4 runs (162 to 224 atoms): 499 to 1,050 s each on 16 vCPUs (AMD EPYC, Intel Xeon).", "r²SCAN relaxation, 4 runs (162 to 224 atoms): 281 to 1,583 s each on 16 vCPUs (Intel Xeon).", "r²SCAN single point (162 atoms): 951 s on 16 vCPUs (AMD EPYC).", "r²SCAN single point (164 atoms): 154 s on 16 vCPUs (AMD EPYC).", "r²SCAN single point, 2 runs (220 to 224 atoms): 161 to 178 s each on 60 vCPUs (AMD EPYC)."]}